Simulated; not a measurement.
{"formula": "Pd2Pt7CuSb2", "space_group": "Cmmm", "property": "plasma frequency and Fermi velocity", "method": {"name": "r²SCAN", "program": "The DFT code and BoltzTraP2 26.3.1", "known_error": "In our tests on 28 metals, its plasma frequencies missed the measured ones by 13% in the median and were mostly too high, most of all in the magnets Fe and FeSn, at 1.7 and 2.6 times the measured."}, "notes": ["BoltzTraP2 interpolated the bands from 8984 irreducible k-points. The sums over the Fermi surface are at 300 K, without spin–orbit coupling. The plasma frequency is Drude's, unscreened. All electrons are taken to have one mean free path λ, which isn't calculated. Correlations that make electrons heavier are left out."], "structure": {"cell": {"a": 5.536, "b": 5.69, "c": 12.367}, "sites": [["Pd", "4k", 0, 0, 0.315], ["Pt", "2a", 0, 0, 0], ["Pt", "4j", 0, 0.2482, 0.5], ["Pt", "8m", 0.25, 0.25, 0.1519], ["Cu", "2b", 0.5, 0, 0], ["Sb", "4l", 0, 0.5, 0.3118]], "relaxed_in": "r²SCAN", "starting_structure": "a calculated one from the Alexandria database"}, "values": {"plasma_frequency_eV": 3.27, "rms_fermi_velocity_1e5_m_per_s": 3.16, "resistivity_times_mean_free_path_1e-16_ohm_m2": 17.3, "lowest_plasma_frequency_eV": 3.06, "highest_plasma_frequency_eV": 3.41, "resistivity_times_mean_free_path_along_best_axis_1e-16_ohm_m2": 15.5, "resistivity_times_mean_free_path_along_worst_axis_1e-16_ohm_m2": 20.2}, "ground_state": {"method": "r²SCAN", "program": "dft", "energy_above_hull_meV_per_atom": 76, "magnetic_order": "none"}, "notes_on_the_results": {"notes": ["The plasma frequency is 3.41 eV along a, 3.33 along b and 3.06 along c, with a root mean square of 3.27. On their own k-mesh, these sums have 0.67 states per eV and atom at the Fermi level.", "The resistivity times λ is 15.5 × 10⁻¹⁶ Ω m² along a, 16.7 along b and 20.2 along c, with a harmonic mean of 17.3."]}, "run_times": {"this_property": ["r²SCAN single point with band energies, 25 runs (12 atoms, 256 k-points): from 7 s (bands at 86 k-points) to 2.1 min (bands at 817 k-points) on 16 vCPUs, summing to 13 min.", "BoltzTraP2, band interpolation and Boltzmann transport, 4 runs (12 atoms): from 3 s (10 bands, 86 irreducible k-points) to 10 s (11 bands, 1,252 irreducible k-points) on 4 vCPUs (AMD EPYC), summing to 24 s.", "BoltzTraP2, band interpolation and Boltzmann transport, 2 runs (12 atoms, 11 bands): 38 s (3,318 irreducible k-points) and 4.3 min (8,984 irreducible k-points) on 32 vCPUs.", "Together these used 6.2 vCPU-hours."]}}